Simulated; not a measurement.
{"formula": "Cs4N2Br3", "space_group": "C2/c", "property": "relaxed structure and formation energy", "method": {"name": "r²SCAN+rVV10", "program": "dft"}, "notes": ["A learned potential took the relaxation's first steps, and DFT finished it. No distortion of lower symmetry was looked for, except any that an order of spins or orbitals brings, so the crystal may be unstable against one.", "The hull is built from a list of measured and predicted phases of these elements, in the same method. Most of those were relaxed by a learned potential and then loosely by DFT, which in a few left the potential's cell as it was.", "A label such as Cs1 counts that element's sites, in the structure's order.", "The formation energy is relative to bcc Cs, N₂ molecules and solid Br₂.", "Our list of phases has no other structure of this formula, so none was compared.", "r²SCAN+rVV10 can choose the wrong magnetic order, or give one to a crystal that really has none."], "caution": "Some of these results are doubtful; see the notes after them.", "values": {"formation_energy_eV_per_atom": -1.402, "energy_above_hull_meV_per_atom": 70, "cohesive_energy_eV_per_atom": 3.31, "band_gap_eV": 0.79, "gap_is_direct": false, "least_direct_gap_eV": 0.8, "density_g_per_cm3": 3.63, "volume_Å3_per_atom": 40.65, "magnetic_order": "ferromagnetic", "kind_of_order_is_decided_in_this_method": false, "net_moment_μB_per_formula_unit": 1.0, "dimensions_of_bonding": 3, "is_polar": false, "nearest_neighbours_Å": {"N–N": 1.17, "Cs–N": 3.11, "Cs–Br": 3.52}, "neighbours": {"Cs1": "1 N at 3.11 Å and 5 Br at 3.52 to 3.66 Å [CsNBr₅ octahedron, angles 71 to 109°; 1 more N at 3.94 Å]", "Cs2": "3 N (1 at 3.18, 1 at 3.24 and 1 at 3.25 Å) and 4 Br (1 at 3.58, 1 at 3.60 and 2 at 3.68 Å)", "N": "1 N at 1.17 Å and 4 Cs at 3.11 to 3.25 Å", "Br1": "6 Cs (2 at 3.55, 2 at 3.64 and 2 at 3.68 Å)", "Br2": "6 Cs at 3.52 to 3.68 Å"}, "lowest_mixture_of_other_formulas": [{"formula": "CsBr", "space_group": "Pm-3m", "share_of_atoms": 0.667, "formation_energy_eV_per_atom": -2.06, "structure_is_from": "the Materials Project"}, {"formula": "CsN2", "space_group": "Immm", "share_of_atoms": 0.333, "formation_energy_eV_per_atom": -0.296, "structure_is_from": "our own calculations"}], "energy_above_that_mixture_meV_per_atom": 70}, "structure": {"cell": {"a": 16.993, "b": 9.186, "c": 9.488, "beta": 98.9}, "sites": [["Cs", "8f", 0.0472, 0.2201, 0.0249], ["Cs", "8f", 0.2169, 0.4599, 0.3154], ["N", "8f", 0.229, 0.2704, 0.039], ["Br", "4e", 0, 0.5179, 0.25], ["Br", "8f", 0.1341, 0.1006, 0.3804]], "relaxed_in": "r²SCAN+rVV10", "before_relaxation": {"source": "a calculated one from the Alexandria database", "space_group": "C2/c", "cell": {"a": 17.32, "b": 9.452, "c": 9.787, "beta": 97.16}, "sites": [["Cs", "8f", 0.0477, 0.226, 0.0297], ["Cs", "8f", 0.221, 0.4575, 0.3207], ["N", "8f", 0.2286, 0.2708, 0.0379], ["Br", "4e", 0, 0.5255, 0.25], ["Br", "8f", 0.1338, 0.1027, 0.3834]]}}, "notes_on_the_results": {"notes": ["The magnetic order is undecided, since a rougher run with opposed spins, which are slight within the atomic spheres, ended near or below parallel spins and wasn't followed up.", "The band gap is indirect, from the zone-boundary point k = (1, 0, 0) to Γ. Both edges of the gap belong to the majority spin. The least direct gap within one spin lies at Γ. Here k is in the reciprocal axes of the conventional cell.", "Where a spin is spread over several atoms, as here, the gap in r²SCAN+rVV10 was typically about half of HSE06's in our tests."], "on_the_method": {"known_error": "On compounds with a large volume per atom in our tests, it missed measured formation enthalpies by 0.06 eV per atom and volumes by 1.7% on average. Its competing phases and elements may have used any of our builds. Put on one zero, their energies agreed within 0.13 meV per atom in nine of ten, but about one magnetic run in fifty ended in another state."}}, "run_times": {"relaxation_and_ground_state": ["The learned potential PET-MAD, first guess at the structure, which DFT may not use (18 atoms): 10 s on 4 vCPUs (AMD EPYC).", "r²SCAN+rVV10 single point, 7 runs: from 4 s (18 atoms, 3×3×3 k-mesh, light settings) to 11 s (36 atoms, 16 k-points, spin-polarised, light settings) on 16 vCPUs, summing to 55 s.", "r²SCAN+rVV10 relaxation, 5 runs (18 atoms): from 9 s (36 k-points, 5 steps) to 17 s (3×3×3 k-mesh, spin-polarised, 6 steps) on 16 vCPUs, summing to 62 s.", "r²SCAN+rVV10 single point with band energies, 2 runs (18 atoms, 50 k-points, spin-polarised): 34 s (bands at 75 k-points) and 46 s (bands at 28 k-points) on 16 vCPUs.", "Together these used 53 vCPU-minutes."]}}